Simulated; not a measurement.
{"formula": "Sr2ZnSbO6", "space_group": "R-3", "property": "Mössbauer parameters", "of": {"nucleus": "121Sb"}, "method": {"name": "r²SCAN", "program": "dft", "known_error": "In our tests its isomer shifts missed 16 measured ones by 0.5 mm/s on average, and its quadrupole couplings missed 83 measured ones of various elements, three of them Sb's, by 10% in the median."}, "notes": ["The parameters are for atoms at rest. Velocities are for the γ ray of 37.13 keV. The coupling is eQVzz, for the ground level's tabulated quadrupole moment Q of −543 mb (Stone, IAEA, INDC(NDS)-0833, 2021).", "The hyperfine field rests on the calculated magnetic order, leaves out its orbital and dipolar parts, and isn't given as a value. At Sb in Pd₂MnSb it was 15% too large (Phys. Rev. C 13, OSTI 7362589).", "The isomer shift is against InSb, from the density at the nucleus by a straight line that is fitted to the measured shifts of 16 sites. In our tests that line put InSb itself at +0.47 mm/s, and not at zero. How well it ranks similar crystals hasn't been tested.", "Spin–orbit coupling is left out, which can move the gradients at and beside Sb. In our tests it moved some heavy elements' by next to nothing, and Bi's in Bi₂Se₃ by over half.", "The gradients are those of the magnetic state, whose order, uneven filling of the orbitals or slight distortion can give a site a gradient or an asymmetry that the structure's symmetry forbids.", "The remaining notes are on the crystal's structure and ground state.", "r²SCAN can give a metal moments that are too large, or that the real one lacks, and can choose the wrong order."], "caution": "The crystal's structure or ground state is in some doubt; see the notes after the results.", "structure": {"cell": {"a": 5.678, "c": 13.643}, "sites": [["Sr", "6c", 0, 0, 0.2491], ["Zn", "3a", 0, 0, 0], ["Sb", "3b", 0, 0, 0.5], ["O", "18f", 0.0068, 0.4557, 0.2485]], "relaxed_in": "r²SCAN", "starting_structure": "a calculated one from the Alexandria database"}, "values": {"sites": {"Sb": {"isomer_shift_mm_per_s": 8.12, "quadrupole_coupling_mm_per_s": -0.51, "Vzz_1e21_V_per_m2": 1.15, "asymmetry": 0.0, "Vzz_axis": "along c", "contact_hyperfine_field_T": null}}}, "ground_state": {"method": "r²SCAN", "program": "dft", "energy_above_hull_meV_per_atom": 66, "magnetic_order": "ferromagnetic"}, "notes_on_the_results": {"notes": ["At Sb the calculation gives a contact hyperfine field of −24.6 T, counted as positive along the crystal's net spin moment.", "By Löwdin's projections, Sb's valence shell holds 0.92 s and 1.79 p electrons, of which the p orbital along the axis of Vzz holds 0.60 electrons, and the two across it 0.60 each on average. These counts move charge from anions to cations, so they compare only between sites with like neighbours, and to about 0.03 electron. In our tests an imbalance of under 0.2 electron followed the gradient poorly. In a few test crystals an s electron was worth about −19 mm/s of shift, and a p electron +1.", "The remaining notes are on the crystal's structure and ground state.", "The crystal's relaxation began in space group P-1 with 10 atoms in the primitive cell, and ended within 0.03 Å of the higher symmetry of space group R-3.", "The crystal's carriers and moments are those of holes in its anions' p bands. A functional without exact exchange spreads such holes too far, and so can a hybrid on the same symmetric structure. A real crystal would probably trap them, on single anions or in bonds between two, and not be a magnetic metal."]}, "run_times": {"this_property": ["r²SCAN single point with electric field gradients, 2 runs (10 atoms, spin-polarised): 96 s (1,452 k-points) and 3.5 min (15×15×15 k-mesh) on 16 vCPUs (AMD EPYC).", "r²SCAN single point (10 atoms, 9×9×9 k-mesh, spin-polarised): 71 s on 16 vCPUs (AMD EPYC).", "Together these used 1.7 vCPU-hours."]}}